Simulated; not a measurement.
{"formula": "Rb2AuBrF8", "space_group": "Immm", "property": "refractive index and optical absorption", "method": {"name": "r²SCAN by independent particles, moved to HSE06's gap, without excitons, local fields, phonons or spin–orbit coupling", "program": "dft", "known_error": "In our tests on 54 crystals with direct gaps over 1.2 eV, it missed the refractive index measured below the gap by 3% on average, while Abbe numbers were about a quarter too high, and absorption near the edge was often only half the measured."}, "notes": ["Local fields, which are strong in a molecule or a molecular ion, would lower the index most along its bonds, and can halve the birefringence. If p, d or f levels of Au form a band edge, spin–orbit coupling mixes them, which can brighten a weak or forbidden transition, though not one that parity forbids, and can shrink the spread between polarisations.", "If this gap lies between the filled and the empty d levels of Au, excitations within that shell can absorb light far below it.", "The onsets share the error of HSE06's gap. In our one test on a compound with trivalent Cu, Ag or Au, the mixed-valent AgO, HSE06's gap was a few tenths of an eV narrower than the measured one, though it often overstates other metals' gaps between d levels.", "Coordinates of k are in the reciprocal axes of the conventional cell.", "The remaining notes are on the crystal's structure and ground state.", "In our tests on compounds of Rh, Ir, Pd, Pt or Au with oxygen or a halogen, the gap in r²SCAN was typically 30 to 50% narrower than HSE06's, which may itself be too wide."], "caution": "Some of these results are doubtful; see the notes after them.", "structure": {"cell": {"a": 5.211, "b": 6.55, "c": 12.056}, "sites": [["Rb", "4i", 0, 0, 0.2177], ["Au", "2b", 0, 0.5, 0.5], ["Br", "2d", 0.5, 0, 0.5], ["F", "4g", 0, 0.2079, 0], ["F", "4j", 0.5, 0, 0.3407], ["F", "8l", 0, 0.2971, 0.3834]], "relaxed_in": "r²SCAN", "starting_structure": "a calculated one, made by putting other elements into a structure from the Materials Project or the Crystallography Open Database and relaxing it with the learned potential PET-OMat"}, "values": {"refractive_index_at_long_wavelengths": 1.63, "electronic_permittivity": 2.66, "refractive_index_at_589_nm": 1.65, "refractive_index_at_589_nm_by_polarisation": {"along a": 1.45, "along b": 1.74, "along c": 1.75}, "birefringence_at_long_wavelengths": 0.281, "birefringence_at_589_nm": 0.303, "abbe_number": 40, "onset_of_direct_absorption_at_1_per_μm_eV": 6.02, "onset_above_band_gap_eV": 1.85, "onset_of_direct_absorption_at_10_per_μm_eV": 6.28, "direct_absorption_at_589_nm_per_μm": 0, "efficiency_of_an_ideal_solar_cell_0.5_μm_thick_by_direct_absorption_percent": 0.0}, "ground_state": {"method": "r²SCAN", "program": "dft", "energy_above_hull_meV_per_atom": 2, "magnetic_order": "none"}, "notes_on_the_results": {"notes": ["Every transition is moved up by 1.52 eV, which makes the least direct gap 4.19 eV, as in HSE06. The band gap in HSE06 is 4.16 eV, and without phonons nothing is absorbed between the two.", "The transition across r²SCAN's least direct gap, at the zone-boundary point k = (0.5, 0, 0.5), is forbidden or nearly so: its Kane energy 2|p|²/m is under 0.01 eV. No transition at that point up to 3.0 eV higher has a mean Kane energy of 1 eV.", "Direct absorption that is under 1 per μm, but can still matter in a thick piece, begins at the least direct gap of 4.19 eV.", "Some polarisation reaches 1 per μm at 5.75 eV, and each has done so by 5.96 eV. But they don't all reach it at once until 6.38 eV. By axis, it is first reached at 5.75 eV along a, 5.96 eV along b and 5.76 eV along c.", "Up to 11 eV, the mean ε₂, smoothed by 0.1 eV, has peaks of 4.3 at 6.9 eV, 8.5 at 7.8 eV and 2.8 at 9.2 eV.", "Spin–orbit coupling, which is left out, widens the least direct gap by 0.08 eV, and may move the onsets by as much.", "In hindsight, the test on AgO probably shows no error of HSE06's."]}, "run_times": {"this_property": ["HSE06 single point with band energies (12 atoms, 48 k-points, bands at 5 k-points): 17 s on 16 vCPUs (Intel Xeon).", "r²SCAN single point with independent-particle optics (12 atoms, 96 k-points, 48-point k-mesh for the optics, 92 bands, k·p interpolation between the k-points): 52 s on 4 vCPUs (Intel Xeon).", "r²SCAN single point with independent-particle optics (12 atoms, 96 k-points, 1 k-point for the optics, 21 empty bands): 18 s on 4 vCPUs (Intel Xeon).", "Together these used 9.2 vCPU-minutes."]}}